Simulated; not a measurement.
{"formula": "CsBe2UCl8", "space_group": "R-3", "property": "effective masses", "method": {"name": "r²SCAN+U without spin–orbit coupling or phonons, as the bare bands' conductivity masses, averaged over each edge's carriers at 300 K", "program": "The DFT code and BoltzTraP2 26.3.1"}, "notes": ["A carrier's mass is the harmonic mean over directions.", "The distance to the next band is the least at one k-point, among the states within 0.1 eV of the edge.", "A density-of-states mass is that of one band with both spins which would hold as many carriers.", "The moments are held in their order, which a real crystal may have lost at 300 K. Another order, even of nearly the same energy, can halve or double a heavy mass.", "Values are capped at 50 mₑ. A heavier mass is only rough, and the interpolation's noise can make it far too light.", "These masses can depend strongly on the U, and with the same U two codes differed by a quarter in one of our tests. Real carriers in such a crystal may hop as small polarons, which are left out.", "In reality an actinide's 5f bands are much changed by spin–orbit coupling and by correlation, which are left out, so the figures for any edge that is made of them are only a rough guide.", "Coordinates of k are in the reciprocal axes of the conventional cell.", "The remaining notes are on the crystal's structure and ground state.", "The ground state's moments on uranium are the spins alone, without the orbital moments that spin–orbit coupling brings. The real moments on uranium, and their order, may be quite different, or they may vanish.", "In our tests on UO₂, CeO₂ and CeF₃, the gap in r²SCAN+U was about 1 to 3 eV too narrow (against the measured gaps in Chen and Kaltsoyannis, J. Phys. Chem. C 126, 11426, 2022; Lukens et al., Chemical Science, 2023; and Itoh et al., Journal of Luminescence, 2009).", "With spin–orbit coupling a gap in r²SCAN+U is usually too narrow, so it needn't be nearer the real one than the gap without.", "r²SCAN+U can choose the wrong magnetic order, or give one to a crystal that really has none."], "caution": "Some of these results are doubtful; see the notes after them.", "values": {"electron_mass_mₑ": "over 50", "electron_masses_by_direction_mₑ": {"in the ab plane": 37, "along c": "over 50"}, "electron_density_of_states_mass_mₑ": 18, "effective_density_of_conduction_states_at_300_K_per_cm3": 2e+21, "conduction_bottom_at": "zone-boundary point k = (0.5, 0, 0.5)", "distance_to_the_next_conduction_band_of_its_spin_eV": 0.01, "distance_to_the_conduction_bottom_of_the_other_spin_eV": 0.73, "hole_mass_mₑ": "over 50", "hole_masses_by_direction_mₑ": {"in the ab plane": "over 50", "along c": "over 50"}, "hole_density_of_states_mass_mₑ": 29, "effective_density_of_valence_states_at_300_K_per_cm3": 3.8e+21, "valence_top_at": "zone-boundary point k = (0, 0.5, 1)", "distance_to_the_next_valence_band_of_its_spin_eV": 0.0, "distance_to_the_valence_top_of_the_other_spin_eV": 1.96}, "structure": {"cell": {"a": 6.308, "c": 28.801}, "sites": [["Cs", "3a", 0, 0, 0], ["Be", "6c", 0, 0, 0.25], ["U", "3b", 0, 0, 0.5], ["Cl", "6c", 0, 0, 0.3171], ["Cl", "18f", 0.0129, 0.3127, 0.7761]], "relaxed_in": "r²SCAN+U (U = 1 eV on uranium)", "starting_structure": "a calculated one from the Alexandria database"}, "ground_state": {"method": "r²SCAN+U", "program": "dft", "energy_above_hull_meV_per_atom": 44, "magnetic_order": "ferromagnetic", "kind_of_order_is_decided_in_this_method": false}, "notes_on_the_results": {"notes": ["Electrons, whose edge lies at the zone-boundary point k = (0.5, 0, 0.5): 37.3 mₑ in the ab plane and 430 along c, with a harmonic mean of 54. Their density-of-states mass, that of one band with both spins which would hold as many carriers as all their valleys do, is 18.4 mₑ. At the edge's own wavevector, the next band of its spin lies 0.06 eV higher. Among the states within 0.1 eV of the edge, that vertical distance falls to about 0.01 eV. The other spin's edge lies about 0.73 eV higher.", "The valence band comes within 0.02 eV of its top at the zone-boundary point k = (0.5, 0, 0.5) too.", "Holes, whose edge lies at the zone-boundary point k = (0, 0.5, 1): 160 mₑ in the ab plane and 3600 along c, with a harmonic mean of 240. Their band comes within 0.02 eV of that edge at the zone-boundary point k = (0.5, 0, 0.5), where the gap counts as direct. Their density-of-states mass, that of one band with both spins which would hold as many carriers as all their valleys do, is 28.6 mₑ. At the edge's own wavevector, the next band of its spin lies 0.02 eV lower. Among the states within 0.1 eV of the edge, that vertical distance falls to zero. The other spin's edge lies about 1.96 eV lower.", "HSE06 puts the conduction bottom at zone-boundary point k = (0, 0.5, 1), so the electrons' masses may differ from these.", "A check of the slopes at some points suggests that the interpolation makes the electrons about 8% too heavy.", "The remaining notes are on the crystal's structure and ground state.", "The magnetic order is undecided, since the lowest states are too close to rank with confidence."], "on_the_method": {"known_error": "We have no test on magnets or on bands as narrow as its electrons' and holes', whose masses depend strongly on the functional and the U, and whose real carriers often hop as small polarons."}}, "run_times": {"this_property": ["r²SCAN+U single point with band energies, 6 runs (12 atoms, 196 k-points, spin-polarised): from 29 s (bands at 1 k-point) to 72 s (bands at 320 k-points) on 16 vCPUs, summing to 4.9 min.", "BoltzTraP2, band interpolation and Boltzmann transport (12 atoms, 9 bands, 234 irreducible k-points): 6 s on 4 vCPUs (AMD EPYC).", "Together these used 79 vCPU-minutes."]}}